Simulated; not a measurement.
{"formula": "Y2Pd3ZnAl4", "space_group": "P-4m2", "property": "Bader charges", "method": {"name": "r²SCAN, with Bader's analysis of the density", "program": "our DFT code", "known_error": "In our tests on over 100 crystals, our DFT code's and VASP's mean charges of an element differed by 0.01 e in the median, and by about 0.3 e at most, in perchlorates, where our DFT code's match a calculation with all the electrons."}, "notes": ["Sites are numbered by element in the order of the structure's list, and are given only where an element's atoms differ by 0.05 e or more.", "A Bader charge is not an oxidation state: in a salt it's usually smaller, and in an alloy it also counts how the atoms share the space.", "Our own script averages the atoms' charges, and gives any maximum of the density on a bond between two like atoms of a non-metal or metalloid to those atoms.", "Electrons between the atoms, as in an electride, count as an atom's unless the density has a maximum there."], "values": {"mean_charges_e": {"Y": 1.75, "Pd": -2.65, "Zn": -0.91, "Al": 1.35}, "charges_of_unlike_sites_e": {"Pd1": -2.0, "Pd2": -2.98, "Al1": 1.53, "Al2": 1.51, "Al3": 1.17}, "mean_basin_volumes_Å3": {"Y": 16.2, "Pd": 30.3, "Zn": 20.2, "Al": 10.1}}, "structure": {"cell": {"a": 4.179, "c": 10.547}, "sites": [["Y", "2g", 0, 0.5, 0.249], ["Pd", "1a", 0, 0, 0], ["Pd", "2g", 0, 0.5, 0.633], ["Zn", "1b", 0.5, 0.5, 0], ["Al", "1c", 0.5, 0.5, 0.5], ["Al", "1d", 0, 0, 0.5], ["Al", "2g", 0, 0.5, 0.8656]], "relaxed_in": "r²SCAN", "starting_structure": "a calculated one from the Alexandria database"}, "ground_state": {"method": "r²SCAN", "program": "our DFT code", "energy_above_hull_meV_per_atom": 58, "magnetic_order": "none"}, "run_times": {"this_property": ["Our DFT code, r²SCAN single point with Bader charges (10 atoms, 486 k-points): 43 s on 4 vCPUs (AMD EPYC)."]}}